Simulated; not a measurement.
{"series": "A vacancy of O (4-fold in the interior), in a stack of orthorhombic Hf₀.₅Zr₀.₅O₂ between TiN(111) electrodes with 5.6 more O per nm², by its depth", "what_changes": "its depth", "about": "These values are gathered from the members' own records, and the series may have further members that aren't given here. A pair of members is compared in the methods that have both. The methods disagree on it if two put it in opposite orders, each by more than any stated margin, and it's otherwise too close to tell if one is within that margin. Signs are counted likewise. A percentage is null where the mean size is within the margin. Agreement between methods doesn't show that they're right.", "quantities": [{"quantity": "the formation energy at the electrode's Fermi level, with atoms from their elements, in eV", "methods_and_checks": ["Plane-wave PAW DFT, with waves that fade out about a cutoff of 510 eV and end at 561, a shifted 2×2×1 k-mesh and 0.2 eV of Gaussian smearing, extrapolated to none. The meta-GGA r²SCAN relaxed all the atoms, and so did the screened hybrid HSE06 for a defect that was put over 3.5 Å into the oxide. The other values, with the meta-GGA LAK's and the GGA PBEsol's, are single points on r²SCAN's structures. Each functional's last run had a search for lower electronic states, and a free spin unless a note says otherwise. A hybrid gives the oxide the widest gap of these, and is the least suited to the metal. Against 10 measured barriers for electrons, in stacks with stoichiometric interfaces, HSE06 was 1.34 eV off on average (42% of their size), mostly too low. That failed our check, as it did no better between like cases than predicting no change. Against 8 measured barriers for electrons, in stacks with oxidised interfaces, HSE06 was 0.80 eV off on average (25% of their size), mostly too low. That failed our check, as it did no better between like cases than predicting no change. A defect's shift of the barrier had the measured sign in 9 of 9 cases in HSE06, as a median over sites, though 7 of those medians were under 0.1 eV. No formation energy or size of a shift was checked. The cell is neutral, so any charge on the defect comes from the electrodes, whose Fermi level sets it. Every value is for this cell's 6.3 × 10¹³ defects per cm², with no correction to a lone defect. Inside the oxide that density favours smaller charges, lowers a positive defect's levels and raises a negative one's. No value has vibrations or temperature. The oxide's first layer at interface 1 is polarised the other way, which makes a head-to-head wall about 5 Å in, with an extra O atom. The Zr atoms at the head-to-head wall can trap electrons, which then count in the charge state of a defect beside them."], "members": [{"member": "1.5 Å from the electrode's outer plane at interface 1, where O146 had three Ti and two Hf", "note": "In r²SCAN N106 has left its own site and taken the O's, so the values include that move, and the vacancy is no longer at the place given. In LAK, r²SCAN and PBEsol the oxide's inner atoms hold a little charge at the Fermi level, in the tails of the electrode's states or in states of their own. The clean oxide has filled states of its own in its gap, 1.1 eV under the Fermi level in r²SCAN. With a free spin HSE06 makes a false magnet of this electrode (0.19 μB on its average atom), so its values here have no spin.", "HSE06": 4.9, "LAK": 5.0, "r²SCAN": 5.27, "PBEsol": 5.19}, {"member": "4.1 Å from the electrode's outer plane at interface 1, in the orthorhombic Hf₀.₅Zr₀.₅O₂, where O177 had two Hf and two Zr", "note": "The functionals give it different charges, as the electrode's gain shows, and so different shifts. The barrier's shift is this form's, and not the defect's in general. In r²SCAN another form is 0.03 eV higher, and at this cell's density shifts it by +0.35 eV instead of +0.20. In LAK and r²SCAN the oxide's inner atoms hold a little charge at the Fermi level, in the tails of the electrode's states or in states of their own. The clean oxide has filled states of its own in its gap, 1.1 eV under the Fermi level in r²SCAN. With a free spin HSE06 makes a false magnet of this electrode (0.19 μB on its average atom), which its values here include. In HSE06 the spins of far atoms differ from the clean stack's, which adds noise to that energy.", "HSE06": 5.99, "LAK": 5.87, "r²SCAN": 6.12}, {"member": "6.3 Å from the electrode's outer plane at interface 1, in the orthorhombic Hf₀.₅Zr₀.₅O₂, where O212 had two Hf and two Zr", "note": "Its charge state is −2 in HSE06, LAK and r²SCAN. In LAK and r²SCAN the oxide's inner atoms hold a little charge at the Fermi level, in the tails of the electrode's states or in states of their own. In HSE06 charge 0 is only 0.08 eV higher. The clean oxide has filled states of its own in its gap, 1.1 eV under the Fermi level in r²SCAN. With a free spin HSE06 makes a false magnet of this electrode (0.19 μB on its average atom), which its values here include. In HSE06 the spins of far atoms differ from the clean stack's, which adds noise to that energy.", "HSE06": 6.02, "LAK": 5.87, "r²SCAN": 6.17}, {"member": "8.9 Å from the electrode's outer plane at interface 1, in the orthorhombic Hf₀.₅Zr₀.₅O₂, where O244 had two Hf and two Zr", "note": "Its charge state is 0 in HSE06, LAK and r²SCAN. In LAK and r²SCAN the oxide's inner atoms hold a little charge at the Fermi level, in the tails of the electrode's states or in states of their own. The clean oxide has filled states of its own in its gap, 1.1 eV under the Fermi level in r²SCAN. With a free spin HSE06 makes a false magnet of this electrode (0.19 μB on its average atom), which its values here include.", "HSE06": 6.13, "LAK": 6.26, "r²SCAN": 6.36}, {"member": "6.7 Å from the electrode's outer plane at interface 2, in the orthorhombic Hf₀.₅Zr₀.₅O₂, where O273 had two Hf and two Zr", "note": "Its charge state is 0 in HSE06, LAK and r²SCAN. In LAK and r²SCAN the oxide's inner atoms hold a little charge at the Fermi level, in the tails of the electrode's states or in states of their own. The clean oxide has filled states of its own in its gap, 1.1 eV under the Fermi level in r²SCAN. With a free spin HSE06 makes a false magnet of this electrode (0.19 μB on its average atom), which its values here include.", "HSE06": 6.27, "LAK": 6.4, "r²SCAN": 6.51}, {"member": "4.0 Å from the electrode's outer plane at interface 2, in the orthorhombic Hf₀.₅Zr₀.₅O₂, where O311 had two Hf and two Zr", "note": "In LAK and r²SCAN the oxide's inner atoms hold a little charge at the Fermi level, in the tails of the electrode's states or in states of their own. The clean oxide has filled states of its own in its gap, 1.1 eV under the Fermi level in r²SCAN. With a free spin HSE06 makes a false magnet of this electrode (0.19 μB on its average atom), which its values here include. In HSE06 the spins of far atoms differ from the clean stack's, which adds noise to that energy.", "HSE06": 6.17, "LAK": 6.4, "r²SCAN": 6.44}, {"member": "1.3 Å from the electrode's outer plane at interface 2, where O351 had three Ti and one Zr", "note": "In LAK, r²SCAN and PBEsol the oxide's inner atoms hold a little charge at the Fermi level, in the tails of the electrode's states or in states of their own. The clean oxide has filled states of its own in its gap, 1.1 eV under the Fermi level in r²SCAN. With a free spin HSE06 makes a false magnet of this electrode (0.19 μB on its average atom), so its values here have no spin.", "HSE06": 5.44, "LAK": 5.72, "r²SCAN": 5.76, "PBEsol": 5.41}], "agreement": {"margin": 0.05, "all methods": {"on_each_member's_sign": {"agree": 7, "disagree": 0}, "on_each_pair's_order": {"agree": 18, "disagree": 0, "too_close_to_tell": 3}}, "LAK against HSE06": {"on_each_member's_sign": {"agree": 7, "disagree": 0}, "on_each_pair's_order": {"agree": 18, "disagree": 0, "too_close_to_tell": 3}, "mean_difference": 0.0857, "mean_absolute_difference_as_percent_of_the_mean_size": 2.8, "mean_absolute_difference_in_changes_between_members_as_percent_of_their_mean_size": 35.4}, "r²SCAN against HSE06": {"on_each_member's_sign": {"agree": 7, "disagree": 0}, "on_each_pair's_order": {"agree": 19, "disagree": 0, "too_close_to_tell": 2}, "mean_difference": 0.244, "mean_absolute_difference_as_percent_of_the_mean_size": 4.2, "mean_absolute_difference_in_changes_between_members_as_percent_of_their_mean_size": 19.3}, "PBEsol against HSE06": {"on_each_member's_sign": {"agree": 2, "disagree": 0}, "on_each_pair's_order": {"agree": 1, "disagree": 0}, "mean_difference": 0.13, "mean_absolute_difference_as_percent_of_the_mean_size": 3.1, "mean_absolute_difference_in_changes_between_members_as_percent_of_their_mean_size": 59.3}}}, {"quantity": "the shift of the electron barrier at the nearer interface, in eV", "methods_and_checks": ["Plane-wave PAW DFT, with waves that fade out about a cutoff of 510 eV and end at 561, a shifted 2×2×1 k-mesh and 0.2 eV of Gaussian smearing, extrapolated to none. The meta-GGA r²SCAN relaxed all the atoms, and so did the screened hybrid HSE06 for a defect that was put over 3.5 Å into the oxide. The other values, with the meta-GGA LAK's and the GGA PBEsol's, are single points on r²SCAN's structures. Each functional's last run had a search for lower electronic states, and a free spin unless a note says otherwise. A hybrid gives the oxide the widest gap of these, and is the least suited to the metal. Against 10 measured barriers for electrons, in stacks with stoichiometric interfaces, HSE06 was 1.34 eV off on average (42% of their size), mostly too low. That failed our check, as it did no better between like cases than predicting no change. Against 8 measured barriers for electrons, in stacks with oxidised interfaces, HSE06 was 0.80 eV off on average (25% of their size), mostly too low. That failed our check, as it did no better between like cases than predicting no change. A defect's shift of the barrier had the measured sign in 9 of 9 cases in HSE06, as a median over sites, though 7 of those medians were under 0.1 eV. No formation energy or size of a shift was checked. The cell is neutral, so any charge on the defect comes from the electrodes, whose Fermi level sets it. Every value is for this cell's 6.3 × 10¹³ defects per cm², with no correction to a lone defect. Inside the oxide that density favours smaller charges, lowers a positive defect's levels and raises a negative one's. No value has vibrations or temperature. The oxide's first layer at interface 1 is polarised the other way, which makes a head-to-head wall about 5 Å in, with an extra O atom. The Zr atoms at the head-to-head wall can trap electrons, which then count in the charge state of a defect beside them."], "members": [{"member": "1.5 Å from the electrode's outer plane at interface 1, where O146 had three Ti and two Hf", "note": "In r²SCAN N106 has left its own site and taken the O's, so the values include that move, and the vacancy is no longer at the place given. In LAK, r²SCAN and PBEsol the oxide's inner atoms hold a little charge at the Fermi level, in the tails of the electrode's states or in states of their own. The clean oxide has filled states of its own in its gap, 1.1 eV under the Fermi level in r²SCAN. With a free spin HSE06 makes a false magnet of this electrode (0.19 μB on its average atom), so its values here have no spin.", "HSE06": 0.17, "LAK": 0.12, "r²SCAN": 0.12, "PBEsol": 0.09}, {"member": "4.1 Å from the electrode's outer plane at interface 1, in the orthorhombic Hf₀.₅Zr₀.₅O₂, where O177 had two Hf and two Zr", "note": "The functionals give it different charges, as the electrode's gain shows, and so different shifts. The barrier's shift is this form's, and not the defect's in general. In r²SCAN another form is 0.03 eV higher, and at this cell's density shifts it by +0.35 eV instead of +0.20. In LAK and r²SCAN the oxide's inner atoms hold a little charge at the Fermi level, in the tails of the electrode's states or in states of their own. The clean oxide has filled states of its own in its gap, 1.1 eV under the Fermi level in r²SCAN. With a free spin HSE06 makes a false magnet of this electrode (0.19 μB on its average atom), which its values here include. In HSE06 the spins of far atoms differ from the clean stack's, which adds noise to that energy.", "HSE06": 0.22, "LAK": 0.37, "r²SCAN": 0.2}, {"member": "4.0 Å from the electrode's outer plane at interface 2, in the orthorhombic Hf₀.₅Zr₀.₅O₂, where O311 had two Hf and two Zr", "note": "In LAK and r²SCAN the oxide's inner atoms hold a little charge at the Fermi level, in the tails of the electrode's states or in states of their own. The clean oxide has filled states of its own in its gap, 1.1 eV under the Fermi level in r²SCAN. With a free spin HSE06 makes a false magnet of this electrode (0.19 μB on its average atom), which its values here include. In HSE06 the spins of far atoms differ from the clean stack's, which adds noise to that energy.", "HSE06": 0.03, "LAK": 0.01, "r²SCAN": 0.01}, {"member": "1.3 Å from the electrode's outer plane at interface 2, where O351 had three Ti and one Zr", "note": "In LAK, r²SCAN and PBEsol the oxide's inner atoms hold a little charge at the Fermi level, in the tails of the electrode's states or in states of their own. The clean oxide has filled states of its own in its gap, 1.1 eV under the Fermi level in r²SCAN. With a free spin HSE06 makes a false magnet of this electrode (0.19 μB on its average atom), so its values here have no spin.", "HSE06": 0.02, "LAK": 0.02, "r²SCAN": 0.01, "PBEsol": 0.01}], "agreement": {"margin": 0.02, "all methods": {"on_each_member's_sign": {"agree": 2, "disagree": 0, "too_close_to_tell": 2}, "on_each_pair's_order": {"agree": 5, "disagree": 0, "too_close_to_tell": 1}}, "LAK against HSE06": {"on_each_member's_sign": {"agree": 2, "disagree": 0, "too_close_to_tell": 2}, "on_each_pair's_order": {"agree": 5, "disagree": 0, "too_close_to_tell": 1}, "mean_difference": 0.02, "mean_absolute_difference_as_percent_of_the_mean_size": 50.0, "mean_absolute_difference_in_changes_between_members_as_percent_of_their_mean_size": 83.8}, "r²SCAN against HSE06": {"on_each_member's_sign": {"agree": 2, "disagree": 0, "too_close_to_tell": 2}, "on_each_pair's_order": {"agree": 5, "disagree": 0, "too_close_to_tell": 1}, "mean_difference": -0.025, "mean_absolute_difference_as_percent_of_the_mean_size": 22.7, "mean_absolute_difference_in_changes_between_members_as_percent_of_their_mean_size": 16.2}, "PBEsol against HSE06": {"on_each_member's_sign": {"agree": 1, "disagree": 0, "too_close_to_tell": 1}, "on_each_pair's_order": {"agree": 1, "disagree": 0}, "mean_difference": -0.045, "mean_absolute_difference_as_percent_of_the_mean_size": 47.4, "mean_absolute_difference_in_changes_between_members_as_percent_of_their_mean_size": 46.7}}}]}